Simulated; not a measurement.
{"series": "Ions by the loss of H from WOₙH2, in the gas", "what_changes": "the number of O ligands, n", "about": "These values are gathered from the members' own records, and the series may have further members that aren't given here. A pair of members is compared in the methods that have both. The methods disagree on it if two put it in opposite orders, each by more than any stated margin, and it's otherwise too close to tell if one is within that margin. Signs are counted likewise. A percentage is null where the mean size is within the margin. Agreement between methods doesn't show that they're right.", "quantities": [{"quantity": "the threshold at 0 K of dissociative attachment, with the electron on what is lost, in eV", "methods_and_checks": ["A threshold is the least energy that an electron has to bring for the parts at rest, with no barrier or resonance calculated, and a negative one means that the step gives out energy. Single points in PySCF, in a triple-zeta basis with diffuse functions (quadruple zeta for CCSD(T)), on ωB97X-D3(BJ) structures, with a shared spin–orbit shift and, unless the value is vertical, zero-point energy. A member may never have been made. Each ion has the lowest form that any start reached. Other isomers weren't searched for, and may lie lower. Thresholds of attachment aren't checked against measurements."], "members": [{"member": "e⁻ + WH2 → WH + H⁻", "ωB97M-V": 2.15, "PBE0-D3(BJ)": 2.17, "r²SCAN-D4": 2.16, "B2GP-PLYP-D3(BJ)": 2.32, "CCSD(T)": 2.09}, {"member": "e⁻ + W(O)H2 → W(O)H + H⁻", "ωB97M-V": 2.59, "PBE0-D3(BJ)": 2.63, "r²SCAN-D4": 2.6, "B2GP-PLYP-D3(BJ)": 2.78, "CCSD(T)": 2.59}, {"member": "e⁻ + WO2H2 → WO2H + H⁻", "ωB97M-V": 2.67, "PBE0-D3(BJ)": 2.76, "r²SCAN-D4": 2.72, "B2GP-PLYP-D3(BJ)": 2.91, "CCSD(T)": 2.73}], "agreement": {"margin": 0.05, "all methods": {"on_each_member's_sign": {"agree": 3, "disagree": 0}, "on_each_pair's_order": {"agree": 3, "disagree": 0}}, "PBE0-D3(BJ) against ωB97M-V": {"on_each_member's_sign": {"agree": 3, "disagree": 0}, "on_each_pair's_order": {"agree": 3, "disagree": 0}, "mean_difference": 0.05, "mean_absolute_difference_as_percent_of_the_mean_size": 2.0, "mean_absolute_difference_in_changes_between_members_as_percent_of_their_mean_size": 13.5}, "r²SCAN-D4 against ωB97M-V": {"on_each_member's_sign": {"agree": 3, "disagree": 0}, "on_each_pair's_order": {"agree": 3, "disagree": 0}, "mean_difference": 0.0233, "mean_absolute_difference_as_percent_of_the_mean_size": 0.9, "mean_absolute_difference_in_changes_between_members_as_percent_of_their_mean_size": 7.7}, "B2GP-PLYP-D3(BJ) against ωB97M-V": {"on_each_member's_sign": {"agree": 3, "disagree": 0}, "on_each_pair's_order": {"agree": 3, "disagree": 0}, "mean_difference": 0.2, "mean_absolute_difference_as_percent_of_the_mean_size": 8.1, "mean_absolute_difference_in_changes_between_members_as_percent_of_their_mean_size": 13.5}, "CCSD(T) against ωB97M-V": {"on_each_member's_sign": {"agree": 3, "disagree": 0}, "on_each_pair's_order": {"agree": 3, "disagree": 0}, "mean_difference": 0.0, "mean_absolute_difference_as_percent_of_the_mean_size": 1.6, "mean_absolute_difference_in_changes_between_members_as_percent_of_their_mean_size": 23.1}}}, {"quantity": "the threshold at 0 K of dissociative ionisation, in eV", "methods_and_checks": ["A threshold is the least energy that an electron has to bring for the parts at rest, with no barrier or resonance calculated, and a negative one means that the step gives out energy. Single points in PySCF, in a triple-zeta basis with diffuse functions (quadruple zeta for CCSD(T)), on ωB97X-D3(BJ) structures, with a shared spin–orbit shift and, unless the value is vertical, zero-point energy. A member may never have been made. Each ion has the lowest form that any start reached. Other isomers weren't searched for, and may lie lower. The check that follows covers only the members that are marked as within it. On 16 measured thresholds of dissociative ionisation (of halomethanes, three hydrides and three carbonyls), ωB97M-V is off by a mean of 0.25 eV (2.1%), which passes the limit of 3% that was set beforehand, as do its trends."], "members": [{"member": "e⁻ + WH2 → WH⁺ + H + 2 e⁻", "ωB97M-V": 10.83, "PBE0-D3(BJ)": 10.88, "r²SCAN-D4": 11.04, "B2GP-PLYP-D3(BJ)": 10.73, "CCSD(T)": 10.79}, {"member": "e⁻ + W(O)H2 → W(O)H⁺ + H + 2 e⁻", "ωB97M-V": 11.28, "PBE0-D3(BJ)": 11.15, "r²SCAN-D4": 11.2, "B2GP-PLYP-D3(BJ)": 11.04, "CCSD(T)": 11.12}, {"member": "e⁻ + WO2H2 → WO2H⁺ + H + 2 e⁻", "ωB97M-V": 12.52, "PBE0-D3(BJ)": 12.36, "r²SCAN-D4": 12.42, "B2GP-PLYP-D3(BJ)": 12.19, "CCSD(T)": 12.31}], "agreement": {"margin": 0.05, "all methods": {"on_each_member's_sign": {"agree": 3, "disagree": 0}, "on_each_pair's_order": {"agree": 3, "disagree": 0}}, "PBE0-D3(BJ) against ωB97M-V": {"on_each_member's_sign": {"agree": 3, "disagree": 0}, "on_each_pair's_order": {"agree": 3, "disagree": 0}, "mean_difference": -0.08, "mean_absolute_difference_as_percent_of_the_mean_size": 1.0, "mean_absolute_difference_in_changes_between_members_as_percent_of_their_mean_size": 12.4}, "r²SCAN-D4 against ωB97M-V": {"on_each_member's_sign": {"agree": 3, "disagree": 0}, "on_each_pair's_order": {"agree": 3, "disagree": 0}, "mean_difference": 0.01, "mean_absolute_difference_as_percent_of_the_mean_size": 1.1, "mean_absolute_difference_in_changes_between_members_as_percent_of_their_mean_size": 18.3}, "B2GP-PLYP-D3(BJ) against ωB97M-V": {"on_each_member's_sign": {"agree": 3, "disagree": 0}, "on_each_pair's_order": {"agree": 3, "disagree": 0}, "mean_difference": -0.223, "mean_absolute_difference_as_percent_of_the_mean_size": 1.9, "mean_absolute_difference_in_changes_between_members_as_percent_of_their_mean_size": 13.6}, "CCSD(T) against ωB97M-V": {"on_each_member's_sign": {"agree": 3, "disagree": 0}, "on_each_pair's_order": {"agree": 3, "disagree": 0}, "mean_difference": -0.137, "mean_absolute_difference_as_percent_of_the_mean_size": 1.2, "mean_absolute_difference_in_changes_between_members_as_percent_of_their_mean_size": 10.1}}}, {"quantity": "the threshold at 0 K of dissociative attachment, with the electron on what remains, in eV", "methods_and_checks": ["A threshold is the least energy that an electron has to bring for the parts at rest, with no barrier or resonance calculated, and a negative one means that the step gives out energy. Single points in PySCF, in a triple-zeta basis with diffuse functions (quadruple zeta for CCSD(T)), on ωB97X-D3(BJ) structures, with a shared spin–orbit shift and, unless the value is vertical, zero-point energy. A member may never have been made. Each ion has the lowest form that any start reached. Other isomers weren't searched for, and may lie lower. Thresholds of attachment aren't checked against measurements."], "members": [{"member": "e⁻ + WH2 → WH⁻ + H", "note": "In the reference determinant of B2GP-PLYP-D3(BJ), WH⁻ is a mixture of spins (⟨S²⟩ is 6.48, against 6.00 for a pure quintet), which makes B2GP-PLYP-D3(BJ) less sure.", "ωB97M-V": 1.92, "PBE0-D3(BJ)": 2.01, "r²SCAN-D4": 2.09, "B2GP-PLYP-D3(BJ)": 1.99, "CCSD(T)": 1.8}, {"member": "e⁻ + W(O)H2 → W(O)H⁻ + H", "note": "In the reference determinant of B2GP-PLYP-D3(BJ), W(O)H⁻ is a mixture of spins (⟨S²⟩ is 2.16, against 2.00 for a pure triplet), which makes B2GP-PLYP-D3(BJ) less sure.", "ωB97M-V": 1.87, "PBE0-D3(BJ)": 1.92, "r²SCAN-D4": 2.01, "B2GP-PLYP-D3(BJ)": 1.91, "CCSD(T)": 1.79}, {"member": "e⁻ + WO2H2 → WO2H⁻ + H", "note": "The methods disagree on the spin of WO2H⁻: the triplet is lower in PBE0-D3(BJ), by up to 0.04 eV. The relaxed WO2H⁻ is taken as the singlet in every method. In ωB97M-V, WO2H⁻ is a mixture of spins (⟨S²⟩ is 0.55, against 0.00 for a pure singlet), and no energy is corrected for that.", "ωB97M-V": 1.24, "PBE0-D3(BJ)": 1.29, "r²SCAN-D4": 1.35, "B2GP-PLYP-D3(BJ)": 1.47, "CCSD(T)": 1.36}], "agreement": {"margin": 0.05, "all methods": {"on_each_member's_sign": {"agree": 3, "disagree": 0}, "on_each_pair's_order": {"agree": 2, "disagree": 0, "too_close_to_tell": 1}}, "PBE0-D3(BJ) against ωB97M-V": {"on_each_member's_sign": {"agree": 3, "disagree": 0}, "on_each_pair's_order": {"agree": 2, "disagree": 0, "too_close_to_tell": 1}, "mean_difference": 0.0633, "mean_absolute_difference_as_percent_of_the_mean_size": 3.8, "mean_absolute_difference_in_changes_between_members_as_percent_of_their_mean_size": 5.9}, "r²SCAN-D4 against ωB97M-V": {"on_each_member's_sign": {"agree": 3, "disagree": 0}, "on_each_pair's_order": {"agree": 2, "disagree": 0, "too_close_to_tell": 1}, "mean_difference": 0.14, "mean_absolute_difference_as_percent_of_the_mean_size": 8.3, "mean_absolute_difference_in_changes_between_members_as_percent_of_their_mean_size": 8.8}, "B2GP-PLYP-D3(BJ) against ωB97M-V": {"on_each_member's_sign": {"agree": 3, "disagree": 0}, "on_each_pair's_order": {"agree": 2, "disagree": 0, "too_close_to_tell": 1}, "mean_difference": 0.113, "mean_absolute_difference_as_percent_of_the_mean_size": 6.8, "mean_absolute_difference_in_changes_between_members_as_percent_of_their_mean_size": 27.9}, "CCSD(T) against ωB97M-V": {"on_each_member's_sign": {"agree": 3, "disagree": 0}, "on_each_pair's_order": {"agree": 2, "disagree": 0, "too_close_to_tell": 1}, "mean_difference": -0.0267, "mean_absolute_difference_as_percent_of_the_mean_size": 6.4, "mean_absolute_difference_in_changes_between_members_as_percent_of_their_mean_size": 35.3}}}]}